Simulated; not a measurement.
{"material": "amorphous La₆₃Zr₁₆Hf₁₂Ti₉ oxide", "nominal_atomic_percent": {"Hf": 4.47, "La": 23.46, "O": 62.76, "Ti": 3.35, "Zr": 5.96}, "how_its_cells_were_made": "The learned potential PET-MAD-S 1.6 cooled 6 melts of about 102 atoms (starting temperature 3600 to 4100 K) at 80 to 90 K/ps, with its pressure corrected to DFT's, to 45% of their starting temperature, and then to 300 K in a few ps. VASP, in r²SCAN+rVV10 without spin, then relaxed each glass's atoms and volume at 0 K. Springs kept the hot anions from pairing. So fast a quench leaves more disorder than a real glass has, and the composition may really crystallise or unmix.", "cell": "Number 4 of 6. One cell's values scatter about the glass's.", "atoms_in_the_cell": {"Hf": 4, "La": 24, "O": 64, "Ti": 4, "Zr": 6}, "structure": {"method": "A learned potential's quench, last relaxed in r²SCAN+rVV10 by our DFT code.", "cubic_cell_side_angstrom": 11.592, "positions_angstrom": {"Hf": [[3.95, 11.07, 2.17], [5.75, 0.58, 8.06], [5.22, 1.27, 4.94], [5.16, 8.17, 2.48]], "La": [[2.48, 1.72, 7.1], [8.52, 3.29, 3.45], [0.44, 7.11, 10.31], [1.6, 10.82, 4.8], [9.03, 11.51, 5.79], [8.58, 3.34, 11.12], [5.11, 4.86, 4.55], [8.23, 6.78, 4.84], [8.07, 9.33, 8.48], [10.98, 8.22, 6.59], [10.62, 4.23, 6.45], [11.02, 5.64, 2.22], [4.8, 8.48, 10.52], [5.81, 9.41, 5.55], [9.17, 8.6, 0.07], [3.4, 0.73, 10.69], [6.98, 11.44, 11.2], [2.36, 2.67, 3.37], [0.91, 3.64, 10.03], [0.25, 10.97, 9.45], [10.32, 9.12, 3.12], [3.08, 5.44, 1.03], [5.15, 3.88, 9.83], [1.96, 7.1, 4.32]], "O": [[7.97, 4.18, 8.86], [5.78, 4.46, 7.43], [1.97, 8.76, 5.92], [1.15, 9.21, 2.93], [5.37, 10.95, 9.59], [6.41, 1.94, 6.51], [10.08, 11.23, 7.84], [5.67, 6.93, 0.92], [8.78, 7.21, 2.06], [2.45, 7.83, 0.34], [8.6, 8.93, 5.93], [7.05, 5.28, 3.22], [4.08, 9.54, 3.61], [4.89, 9.6, 1.03], [10.25, 2.01, 9.89], [0.86, 8.66, 8.46], [7.13, 9.05, 10.67], [7.96, 4.26, 5.74], [10.69, 5.14, 9.35], [2.81, 10.08, 9.7], [1.52, 1.36, 9.51], [6.69, 11.36, 4.46], [4.3, 1.91, 8.63], [1.98, 5.88, 9.08], [0.09, 9.63, 11.3], [9.16, 1.0, 3.73], [1.23, 1.57, 5.04], [4.5, 11.58, 6.49], [9.83, 7.94, 9.35], [1.72, 11.11, 7.25], [10.95, 10.22, 5.04], [3.53, 1.49, 1.47], [6.04, 6.87, 5.7], [9.56, 6.24, 6.95], [7.8, 1.79, 1.29], [9.11, 2.14, 7.18], [10.87, 7.32, 4.29], [1.66, 5.05, 3.0], [6.42, 4.14, 0.44], [4.01, 6.68, 3.23], [7.2, 7.13, 8.29], [9.02, 11.09, 10.09], [3.91, 2.83, 5.22], [4.54, 8.5, 7.72], [6.71, 8.44, 3.59], [4.8, 6.23, 9.57], [2.32, 10.75, 1.02], [0.73, 6.14, 6.34], [6.24, 2.34, 3.53], [5.77, 0.3, 1.82], [3.15, 3.69, 10.96], [1.31, 3.74, 7.51], [3.54, 5.85, 6.4], [0.78, 5.16, 0.23], [7.08, 10.89, 7.18], [7.37, 1.46, 9.19], [8.52, 10.37, 1.66], [10.37, 4.37, 4.24], [8.4, 6.11, 11.02], [11.36, 7.77, 1.24], [9.14, 4.39, 1.47], [4.27, 3.9, 2.42], [3.61, 0.53, 3.9], [5.47, 1.81, 11.16]], "Ti": [[7.38, 3.41, 7.18], [9.18, 1.05, 8.82], [2.03, 5.44, 7.36], [1.34, 9.12, 1.02]], "Zr": [[2.63, 9.4, 7.82], [7.39, 5.88, 1.28], [7.66, 0.23, 2.68], [5.36, 6.53, 7.63], [5.46, 2.47, 1.49], [8.9, 6.07, 8.98]]}}, "density": {"method": "The volume that VASP's r²SCAN+rVV10 gave after the learned potential's quench.", "known_error": "It was 4% from the measured density (root mean square) in 45 oxide glasses and dense films.", "g_per_cm3": 6.19}, "thermal_conductivity": {"method": "Calculated by the harmonic theory of Allen and Feldman, in r²SCAN+rVV10 without spin, by our plane-wave PAW DFT code. That relaxed the cell's atoms again at its volume, to 0.003 eV/Å, and found its force constants by perturbation theory, at 500 eV and Γ. They were interpolated to 4×4×4 wavevectors, with the long-ranged forces of the Born charges. A mode's diffusivity sums its couplings to the others by the heat flux, and we gave that sum's delta function a Gaussian's standard deviation of 0.88 meV, which is four spacings of the lower half of the modes. The modes have Bose–Einstein statistics, and the structure is frozen at every temperature. Anharmonicity, the long free paths of sound waves, any electrons' heat and a film's interfaces are left out.", "known_error": "It usually reads low, and it failed its check on films. For about 55 bulk oxide glasses at room temperature, it gave a median 0.8 of the measured value, and 0.65 to 1.1 for eight in ten. About a quarter of those were measured as diffusivities, which we multiplied by our own heat capacities. For 19 oxide and nitride films the median was 0.8 too, but that range was 0.5 to 1.6, and it predicted the changes between one laboratory's films no better than assuming none. In–Zn and In–Ga–Zn oxides read 0.45 to 0.75, and no oxide of Hf or Zr could be checked. Other temperatures are nearly unchecked, and the cold values can be much lower still, as Si₃N₄'s was at 100 K.", "at_300_k_w_per_m_k": 0.743, "along_x_y_and_z_at_300_k_w_per_m_k": [0.671, 0.765, 0.794], "by_temperature_w_per_m_k": {"100 K": 0.403, "150 K": 0.542, "200 K": 0.637, "250 K": 0.7, "300 K": 0.743, "400 K": 0.794, "500 K": 0.822, "600 K": 0.837}}, "dielectric_response": {"method": "Perturbation theory in r²SCAN+rVV10 by our DFT code, on a shifted 2×2×2 mesh, with the ions' part from the harmonic modes at Γ. One soft mode can dominate that part in a cell.", "known_error": "These weren't themselves checked against measurements. In 356 oxide cells both constants were a median 2% above those of a method in VASP, whose static constant erred by about 25% against measured oxides. That one was 1.6 to 1.8 times too high for five of nine films with much La or Zr, and only 0.4 to 0.6 of the four highest measured constants, those of Nb₂O₅, SrTa₂O₆, LaLuO₃ and a bismuth borate.", "electronic_dielectric_constant": 4.34, "static_dielectric_constant": 24.7, "mean_born_charges_e": {"Hf": 4.71, "La": 4.15, "O": -2.59, "Ti": 4.27, "Zr": 5.01}}, "run_times": ["r²SCAN+rVV10 relaxation, perturbation theory with a field and Allen–Feldman sums in our DFT code (102 atoms): 778 s on 16 vCPUs (AMD EPYC)."]}